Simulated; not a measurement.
{"formula": "Y2Ni6Ge3", "space_group": "P-62m", "property": "plasma frequency and Fermi velocity", "method": {"name": "r²SCAN", "program": "The DFT code and BoltzTraP2 26.3.1", "known_error": "In our tests on 28 metals, its plasma frequencies missed the measured ones by 13% in the median and were mostly too high, most of all in the magnets Fe and FeSn, at 1.7 and 2.6 times the measured."}, "notes": ["BoltzTraP2 interpolated the bands from 1920 irreducible k-points. The sums over the Fermi surface are at 300 K, without spin–orbit coupling, averaged over magnetic domains. The plasma frequency is Drude's, unscreened. All electrons are taken to have one mean free path λ, which isn't calculated. Correlations that make electrons heavier are left out.", "These are the figures of the magnetic order that is given, and can change much with that order."], "caution": "The crystal's structure or ground state is in some doubt; see the notes after the results.", "values": {"plasma_frequency_eV": 3.05, "rms_fermi_velocity_1e5_m_per_s": 3.05, "resistivity_times_mean_free_path_1e-16_ohm_m2": 18.4, "lowest_plasma_frequency_eV": 2.95, "highest_plasma_frequency_eV": 3.1, "resistivity_times_mean_free_path_along_best_axis_1e-16_ohm_m2": 16.4, "resistivity_times_mean_free_path_along_worst_axis_1e-16_ohm_m2": 19.6}, "structure": {"cell": {"a": 6.92, "c": 4.006}, "sites": [["Y", "2c", "1/3", "2/3", 0], ["Ni", "3f", 0.1967, 0, 0], ["Ni", "3g", 0.7206, 0, 0.5], ["Ge", "3g", 0.3767, 0, 0.5]], "relaxed_in": "r²SCAN", "starting_structure": "a calculated one from the Alexandria database"}, "ground_state": {"method": "r²SCAN", "program": "dft", "energy_above_hull_meV_per_atom": 90, "magnetic_order": "antiferromagnetic", "kind_of_order_is_decided_in_this_method": false}, "notes_on_the_results": {"notes": ["The plasma frequency is 3.10 eV in the ab plane and 2.95 along c, with a root mean square of 3.05. On their own k-mesh, these sums have 0.58 states per eV and atom at the Fermi level.", "The resistivity times λ is 19.6 × 10⁻¹⁶ Ω m² in the ab plane and 16.4 along c, with a harmonic mean of 18.4.", "The remaining notes are on the crystal's structure and ground state.", "The magnetic order is undecided, since the lowest states are too close to rank with confidence. Only some starts reach its moments, and DFT often gives such a metal moments that the real one lacks, so this one's may not be real."]}, "run_times": {"this_property": ["r²SCAN single point with band energies, 22 runs (22 atoms, 384 k-points, spin-polarised): from 2.4 min (bands at 160 k-points) to 9.1 min (bands at 275 k-points) on 16 vCPUs, summing to 1.8 h.", "BoltzTraP2, band interpolation and Boltzmann transport, 5 runs (22 atoms): from 4 s (26 bands, 50 irreducible k-points) to 35 s (28 bands, 1,920 irreducible k-points) on 4 vCPUs (AMD EPYC), summing to 58 s.", "Together these used 28 vCPU-hours."]}}